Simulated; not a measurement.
{"material": "amorphous La₀.₆Al₀.₄O₁.₅ on SiGe", "family": "amorphous insulators on silicon, germanium and other cubic channels", "design": {"channel": "SiGe", "host": "La", "guest": "Al", "share": 0.4, "nitrogen": 0}, "what": "one periodic stack of amorphous La₀.₆Al₀.₄O₁.₅ and SiGe(001), with two interfaces", "formula": "Al19La29Ge44O88Si44", "method": "A stack is periodic, with two abrupt interfaces on SiGe(001), and has no native oxide, interlayer, hydrogen or fixed charge. The insulator has just enough extra anions to take the electrons of the faces' cut bonds. The channel is an unstrained, ordered cell of eight atoms, and not a random alloy. The insulator was melted and quenched between the faces by the learned potential PET-MAD, with every mass set to 25 u, under restraints that keep the channel whole, its back bonds free of anions, the anions apart and the film unpolarised. Then r²SCAN relaxed it for up to about eight steps at one k-point, with the channel's inner planes held, and lined up the two sides by the potentials at their atoms. The insulator's edges are medians over 6 cells of the glass alone, which PET-MAD quenched and r²SCAN relaxed. They are from PBE0 with 1/ε∞ of exact exchange, in one snapshot of PET-MAD's zero-point and 300 K vibrations. The channel's edges are HSE06's at r²SCAN's lattice, with the valence edge raised as spin–orbit coupling raises r²SCAN's. The code is our DFT code, but for the channel's lattice and spin–orbit shift and the glass's ε∞, which are VASP's.", "check_against_measurements": {"summary": "This method failed its check, against internal photoemission from one group on 12 channels and photoemission from seven groups on silicon. Between channels, a change in the insulator's conduction edge over the channel's valence edge was 0.68 eV off (root mean square), where 0.5 was allowed and predicting no change gives 0.70. A change of insulator was 0.69 eV off for electrons, against 0.64, and 0.87 for holes, against 0.92. Without silica, both were about twice as far off as predicting no change. Against internal photoemission, the conduction edges of insulators other than silica lay 0.5 eV too low on silicon, on average, and 0.5 eV too high on germanium. Barriers for holes were 0.7 eV too high on average, and Al₂O₃'s and HfO₂'s on silicon 0.9 to 2.3 eV too high. Nine of the alloy channels weren't compared, SiGe among them. The channel's gap, which the barrier for electrons subtracts, is unchecked, as are the density, the permittivity and the bonds.", "properties": {}}, "caveats": ["The potential feels no long-range field, and it sets where the ions near the interface end up, and so the interface's dipole. Melting eight pairs again in r²SCAN moved their mean barriers by up to 0.7 eV, and the standard errors leave that out.", "A stack has a gap if r²SCAN gives it over 0.3 eV at its one k-point. The others are averaged in, and the mean is unsound if they are the majority.", "By our own rule, a cell is partly crystallised if its cations' strongest Bragg peak is over half a perfect crystal's. Glassy ones have 0.15 to 0.4 of it, and some lie between.", "The hybrid's gaps of these glasses can miss those of real films by about 2 eV either way. Silica's is 9.9 eV against a measured 8.9 (Afanas'ev and Stesmans, 2000)."], "this_stack": {"electron_barrier_ev": 2.64, "hole_barrier_ev": 2.446, "r2scan_gap_at_one_k_point_ev": 0.571}, "mean_of_all_stacks": {"electron_barrier_ev": 2.449, "hole_barrier_ev": 2.639, "percent_with_a_gap": 60.0}, "partly_crystallised": false, "strongest_bragg_peak_of_the_cations": 0.21, "mean_atom_of_the_channel_faces": {"bonds_to_insulator_anions": 2.0, "bonds_to_insulator_cations": 0.0, "bonds_along_the_face": 0.0, "share_with_under_four_bonds": 0.062}, "largest_force_left_ev_angstrom": 0.113, "quench_ps": 13.8, "structure_from_learned_potential": {"lattice_angstrom": [[11.106, 0.0, 0.0], [0.0, 11.106, 0.0], [0.0, 0.0, 32.202]], "sites_fractional": [["Si", 0.0314, 0.0252, 0.4325], ["Ge", 0.2403, 0.2495, 0.4332], ["Si", 0.9989, 0.4986, 0.4244], ["Ge", 0.2085, 0.7031, 0.4328], ["Si", 0.519, 0.007, 0.4247], ["Ge", 0.7981, 0.2805, 0.4307], ["Si", 0.5418, 0.5111, 0.4309], ["Ge", 0.7404, 0.7374, 0.4271], ["Si", 0.1269, 0.3768, 0.3856], ["Ge", 0.3817, 0.1311, 0.3901], ["Si", 0.1207, 0.8699, 0.392], ["Ge", 0.3803, 0.6123, 0.3919], ["Si", 0.6387, 0.3747, 0.3876], ["Ge", 0.8884, 0.1221, 0.3883], ["Si", 0.6204, 0.8692, 0.385], ["Ge", 0.8801, 0.6264, 0.3838], ["Si", 0.0056, 0.2496, 0.344], ["Ge", 0.2491, 0.9981, 0.3475], ["Si", 0.0054, 0.7546, 0.3446], ["Ge", 0.2513, 0.5017, 0.3444], ["Si", 0.5089, 0.2523, 0.3459], ["Ge", 0.7483, 0.0034, 0.3457], ["Si", 0.4945, 0.7446, 0.3453], ["Ge", 0.7496, 0.5022, 0.3428], ["Si", 0.1223, 0.125, 0.3018], ["Ge", 0.3778, 0.375, 0.3018], ["Si", 0.1223, 0.625, 0.3018], ["Ge", 0.3778, 0.875, 0.3018], ["Si", 0.6223, 0.125, 0.3018], ["Ge", 0.8778, 0.375, 0.3018], ["Si", 0.6223, 0.625, 0.3018], ["Ge", 0.8778, 0.875, 0.3018], ["Si", 0.0027, 0.0, 0.2587], ["Ge", 0.2472, 0.25, 0.2587], ["Si", 0.0027, 0.5, 0.2587], ["Ge", 0.2472, 0.75, 0.2587], ["Si", 0.5027, 0.0, 0.2587], ["Ge", 0.7472, 0.25, 0.2587], ["Si", 0.5027, 0.5, 0.2587], ["Ge", 0.7472, 0.75, 0.2587], ["Si", 0.1223, 0.375, 0.2156], ["Ge", 0.3778, 0.125, 0.2156], ["Si", 0.1223, 0.875, 0.2156], ["Ge", 0.3778, 0.625, 0.2156], ["Si", 0.6223, 0.375, 0.2156], ["Ge", 0.8778, 0.125, 0.2156], ["Si", 0.6223, 0.875, 0.2156], ["Ge", 0.8778, 0.625, 0.2156], ["Si", 0.0027, 0.25, 0.1724], ["Ge", 0.2472, 0.0, 0.1724], ["Si", 0.0027, 0.75, 0.1724], ["Ge", 0.2472, 0.5, 0.1724], ["Si", 0.5027, 0.25, 0.1724], ["Ge", 0.7472, 0.0, 0.1724], ["Si", 0.5027, 0.75, 0.1724], ["Ge", 0.7472, 0.5, 0.1724], ["Si", 0.1223, 0.125, 0.1293], ["Ge", 0.3778, 0.375, 0.1293], ["Si", 0.1223, 0.625, 0.1293], ["Ge", 0.3778, 0.875, 0.1293], ["Si", 0.6223, 0.125, 0.1293], ["Ge", 0.8778, 0.375, 0.1293], ["Si", 0.6223, 0.625, 0.1293], ["Ge", 0.8778, 0.875, 0.1293], ["Si", 0.0001, 0.0018, 0.0873], ["Ge", 0.2568, 0.2476, 0.0854], ["Si", 0.0045, 0.498, 0.0862], ["Ge", 0.2494, 0.7502, 0.0858], ["Si", 0.5048, 0.0016, 0.0848], ["Ge", 0.7427, 0.2579, 0.0844], ["Si", 0.5057, 0.4996, 0.0855], ["Ge", 0.7527, 0.749, 0.0854], ["Si", 0.1346, 0.3789, 0.0447], ["Ge", 0.3948, 0.1346, 0.0382], ["Si", 0.1144, 0.8724, 0.0454], ["Ge", 0.3894, 0.6339, 0.0422], ["Si", 0.6049, 0.3684, 0.0389], ["Ge", 0.8889, 0.1373, 0.0445], ["Si", 0.6343, 0.8828, 0.0428], ["Ge", 0.8859, 0.6238, 0.0418], ["Si", 0.0354, 0.2415, 0.0023], ["Ge", 0.2294, 0.0167, 0.0069], ["Si", 0.0275, 0.7275, 0.9993], ["Ge", 0.2478, 0.5165, 0.0], ["Si", 0.5218, 0.1903, 0.9766], ["Ge", 0.7553, 0.0233, 0.0], ["Si", 0.5337, 0.745, 0.0009], ["Ge", 0.7322, 0.5145, 0.002], ["O", 0.3588, 0.0235, 0.5847], ["O", 0.993, 0.9549, 0.7855], ["O", 0.3168, 0.8014, 0.6365], ["La", 0.9861, 0.7782, 0.8239], ["La", 0.9547, 0.7063, 0.5261], ["O", 0.4872, 0.811, 0.9585], ["O", 0.4715, 0.958, 0.6562], ["O", 0.145, 0.6208, 0.8182], ["O", 0.8183, 0.3981, 0.6722], ["O", 0.7761, 0.8059, 0.7463], ["La", 0.3352, 0.462, 0.8307], ["Al", 0.6861, 0.1798, 0.5842], ["O", 0.8035, 0.807, 0.4705], ["O", 0.069, 0.3542, 0.6162], ["La", 0.651, 0.4737, 0.8041], ["La", 0.4216, 0.1423, 0.5298], ["La", 0.9164, 0.9528, 0.7208], ["O", 0.7453, 0.0706, 0.7796], ["La", 0.9839, 0.9016, 0.6117], ["O", 0.8174, 0.0745, 0.5924], ["O", 0.4673, 0.5626, 0.7823], ["O", 0.8683, 0.6714, 0.6865], ["O", 0.1507, 0.4337, 0.8745], ["O", 0.2646, 0.2797, 0.4855], ["La", 0.4065, 0.5893, 0.5199], ["La", 0.514, 0.5218, 0.9217], ["Al", 0.1361, 0.4084, 0.6629], ["O", 0.7026, 0.5649, 0.7319], ["O", 0.817, 0.4016, 0.87], ["O", 0.0523, 0.0602, 0.6496], ["La", 0.0271, 0.9557, 0.9216], ["La", 0.3033, 0.8729, 0.699], ["La", 0.7667, 0.0032, 0.5042], ["O", 0.5754, 0.2743, 0.5546], ["La", 0.898, 0.2165, 0.6441], ["La", 0.5112, 0.1575, 0.875], ["O", 0.8148, 0.9915, 0.9501], ["La", 0.7154, 0.8347, 0.9017], ["O", 0.9058, 0.5175, 0.5418], ["O", 0.2638, 0.9981, 0.4999], ["O", 0.2711, 0.6787, 0.7377], ["Al", 0.024, 0.682, 0.6919], ["O", 0.4596, 0.0786, 0.81], ["O", 0.2434, 0.1874, 0.7618], ["La", 0.1308, 0.3525, 0.543], ["O", 0.4328, 0.32, 0.7877], ["O", 0.8325, 0.1335, 0.7053], ["La", 0.8115, 0.2464, 0.9239], ["O", 0.9054, 0.4058, 0.449], ["O", 0.6659, 0.1558, 0.9824], ["O", 0.6274, 0.0348, 0.5585], ["O", 0.2901, 0.4381, 0.6541], ["O", 0.1843, 0.4394, 0.7644], ["O", 0.0155, 0.694, 0.5957], ["O", 0.0997, 0.1383, 0.5546], ["Al", 0.3999, 0.9331, 0.9387], ["O", 0.7819, 0.8907, 0.6441], ["O", 0.4979, 0.4463, 0.4723], ["O", 0.0837, 0.5951, 0.4518], ["Al", 0.4248, 0.8857, 0.6042], ["Al", 0.7105, 0.1692, 0.7383], ["O", 0.7722, 0.4655, 0.9503], ["La", 0.175, 0.2696, 0.9112], ["O", 0.5522, 0.4134, 0.6845], ["Al", 0.7151, 0.9301, 0.5941], ["O", 0.1097, 0.2972, 0.6994], ["O", 0.1158, 0.8233, 0.8787], ["O", 0.252, 0.944, 0.9574], ["Al", 0.1152, 0.0234, 0.5195], ["O", 0.0832, 0.824, 0.6821], ["Al", 0.1583, 0.5985, 0.7643], ["O", 0.1353, 0.6332, 0.9839], ["O", 0.6325, 0.6224, 0.443], ["O", 0.1264, 0.1338, 0.4334], ["O", 0.2901, 0.4749, 0.9486], ["O", 0.0046, 0.1586, 0.8907], ["O", 0.3063, 0.2334, 0.8536], ["O", 0.6175, 0.1812, 0.6335], ["Al", 0.3501, 0.1883, 0.8014], ["O", 0.6993, 0.3247, 0.7501], ["O", 0.017, 0.6552, 0.7464], ["La", 0.3834, 0.3529, 0.7196], ["Al", 0.5226, 0.1045, 0.6683], ["La", 0.66, 0.7519, 0.6788], ["Al", 0.4358, 0.7974, 0.855], ["La", 0.2269, 0.151, 0.622], ["O", 0.7881, 0.3147, 0.584], ["O", 0.6261, 0.6384, 0.9833], ["O", 0.7153, 0.1426, 0.8738], ["O", 0.5954, 0.8309, 0.8464], ["O", 0.7613, 0.2241, 0.4798], ["O", 0.3928, 0.8062, 0.8027], ["La", 0.5841, 0.9323, 0.7809], ["La", 0.898, 0.1048, 0.8256], ["O", 0.486, 0.7896, 0.7266], ["O", 0.577, 0.1021, 0.7194], ["O", 0.3159, 0.283, 0.5742], ["O", 0.0031, 0.2703, 0.7893], ["O", 0.3701, 0.7922, 0.5556], ["La", 0.2344, 0.6271, 0.6119], ["La", 0.8808, 0.5286, 0.6207], ["O", 0.9949, 0.3094, 0.9604], ["O", 0.1276, 0.1335, 0.9834], ["O", 0.58, 0.8176, 0.5987], ["O", 0.9727, 0.7801, 0.9573], ["Al", 0.4118, 0.6983, 0.7642], ["Al", 0.5881, 0.6569, 0.5872], ["La", 0.1584, 0.6389, 0.9039], ["O", 0.1126, 0.8738, 0.5424], ["O", 0.4467, 0.5782, 0.5937], ["Al", 0.1214, 0.2872, 0.7538], ["O", 0.3883, 0.6556, 0.8783], ["O", 0.3925, 0.201, 0.6664], ["O", 0.5149, 0.2967, 0.9423], ["Al", 0.816, 0.5359, 0.9012], ["O", 0.9949, 0.0037, 0.4812], ["O", 0.62, 0.5959, 0.5382], ["Al", 0.2641, 0.8527, 0.5224], ["La", 0.7262, 0.4124, 0.5244], ["La", 0.4825, 0.3697, 0.6179], ["O", 0.8434, 0.5932, 0.798], ["O", 0.2209, 0.5386, 0.5467], ["Al", 0.8335, 0.6516, 0.7452], ["O", 0.4086, 0.926, 0.8859], ["O", 0.5597, 0.0305, 0.471], ["O", 0.6871, 0.6076, 0.6253], ["O", 0.4699, 0.0744, 0.9486], ["O", 0.0825, 0.5568, 0.6666], ["Al", 0.6981, 0.4246, 0.7058], ["O", 0.8786, 0.9084, 0.8679], ["O", 0.2666, 0.7406, 0.4822], ["La", 0.9862, 0.4523, 0.8272], ["O", 0.9514, 0.6048, 0.8858], ["O", 0.5228, 0.417, 0.8627], ["O", 0.8208, 0.8589, 0.5568], ["O", 0.6898, 0.6267, 0.8928]]}, "structure_after_r2scan": {"lattice_angstrom": [[11.106, 0.0, 0.0], [0.0, 11.106, 0.0], [0.0, 0.0, 32.202]], "sites_fractional": [["Si", 0.0184, 0.0264, 0.4316], ["Ge", 0.2276, 0.2489, 0.4342], ["Si", 0.993, 0.4968, 0.4228], ["Ge", 0.1994, 0.7041, 0.4319], ["Si", 0.5075, 0.0066, 0.4245], ["Ge", 0.7913, 0.2831, 0.4324], ["Si", 0.5311, 0.5135, 0.4312], ["Ge", 0.7298, 0.7377, 0.4282], ["Si", 0.1219, 0.3746, 0.3849], ["Ge", 0.3729, 0.1353, 0.3903], ["Si", 0.1119, 0.8699, 0.3921], ["Ge", 0.3721, 0.6151, 0.392], ["Si", 0.6327, 0.3771, 0.3889], ["Ge", 0.8792, 0.1265, 0.3883], ["Si", 0.615, 0.8688, 0.3849], ["Ge", 0.8715, 0.6287, 0.3846], ["Si", 0.0021, 0.2472, 0.3436], ["Ge", 0.2456, 0.9958, 0.3476], ["Si", 0.0009, 0.7519, 0.3444], ["Ge", 0.2489, 0.4989, 0.3441], ["Si", 0.5074, 0.2518, 0.3461], ["Ge", 0.7454, 0.002, 0.3453], ["Si", 0.4909, 0.7432, 0.3449], ["Ge", 0.7463, 0.4998, 0.3429], ["Si", 0.1223, 0.125, 0.3018], ["Ge", 0.3778, 0.375, 0.3018], ["Si", 0.1223, 0.625, 0.3018], ["Ge", 0.3778, 0.875, 0.3018], ["Si", 0.6223, 0.125, 0.3018], ["Ge", 0.8778, 0.375, 0.3018], ["Si", 0.6223, 0.625, 0.3018], ["Ge", 0.8778, 0.875, 0.3018], ["Si", 0.0027, 0.0, 0.2587], ["Ge", 0.2472, 0.25, 0.2587], ["Si", 0.0027, 0.5, 0.2587], ["Ge", 0.2472, 0.75, 0.2587], ["Si", 0.5027, 0.0, 0.2587], ["Ge", 0.7472, 0.25, 0.2587], ["Si", 0.5027, 0.5, 0.2587], ["Ge", 0.7472, 0.75, 0.2587], ["Si", 0.1223, 0.375, 0.2156], ["Ge", 0.3778, 0.125, 0.2156], ["Si", 0.1223, 0.875, 0.2156], ["Ge", 0.3778, 0.625, 0.2156], ["Si", 0.6223, 0.375, 0.2156], ["Ge", 0.8778, 0.125, 0.2156], ["Si", 0.6223, 0.875, 0.2156], ["Ge", 0.8778, 0.625, 0.2156], ["Si", 0.0027, 0.25, 0.1724], ["Ge", 0.2472, 0.0, 0.1724], ["Si", 0.0027, 0.75, 0.1724], ["Ge", 0.2472, 0.5, 0.1724], ["Si", 0.5027, 0.25, 0.1724], ["Ge", 0.7472, 0.0, 0.1724], ["Si", 0.5027, 0.75, 0.1724], ["Ge", 0.7472, 0.5, 0.1724], ["Si", 0.1223, 0.125, 0.1293], ["Ge", 0.3778, 0.375, 0.1293], ["Si", 0.1223, 0.625, 0.1293], ["Ge", 0.3778, 0.875, 0.1293], ["Si", 0.6223, 0.125, 0.1293], ["Ge", 0.8778, 0.375, 0.1293], ["Si", 0.6223, 0.625, 0.1293], ["Ge", 0.8778, 0.875, 0.1293], ["Si", 0.9993, 0.9996, 0.0875], ["Ge", 0.2573, 0.2458, 0.0849], ["Si", 0.0013, 0.4987, 0.0866], ["Ge", 0.2478, 0.7497, 0.0868], ["Si", 0.5003, 0.0039, 0.0848], ["Ge", 0.7408, 0.2565, 0.0853], ["Si", 0.5051, 0.4988, 0.0868], ["Ge", 0.7533, 0.747, 0.0864], ["Si", 0.125, 0.3707, 0.0462], ["Ge", 0.39, 0.1316, 0.0349], ["Si", 0.113, 0.8685, 0.0457], ["Ge", 0.3796, 0.6245, 0.0445], ["Si", 0.598, 0.3626, 0.041], ["Ge", 0.877, 0.126, 0.0451], ["Si", 0.625, 0.8744, 0.0461], ["Ge", 0.8787, 0.6196, 0.0411], ["Si", 0.0202, 0.2335, 0.0049], ["Ge", 0.2209, 0.0112, 0.0045], ["Si", 0.0289, 0.7199, 0.0015], ["Ge", 0.2405, 0.5028, 0.0022], ["Si", 0.5127, 0.1713, 0.9715], ["Ge", 0.7404, 0.0067, 0.0019], ["Si", 0.5201, 0.7378, 0.005], ["Ge", 0.7176, 0.5106, 0.0041], ["O", 0.3121, 0.0087, 0.5874], ["O", 0.9472, 0.9474, 0.7836], ["O", 0.2832, 0.7837, 0.6376], ["La", 0.9419, 0.7709, 0.8223], ["La", 0.921, 0.692, 0.5262], ["O", 0.4674, 0.8098, 0.9653], ["O", 0.4341, 0.9463, 0.6571], ["O", 0.1018, 0.6111, 0.8177], ["O", 0.7773, 0.3889, 0.6746], ["O", 0.7362, 0.8017, 0.7447], ["La", 0.2949, 0.4491, 0.8314], ["Al", 0.6439, 0.1731, 0.5844], ["O", 0.7872, 0.8051, 0.4728], ["O", 0.0268, 0.3362, 0.617], ["La", 0.6148, 0.4882, 0.803], ["La", 0.3838, 0.1274, 0.5327], ["La", 0.8808, 0.9418, 0.7172], ["O", 0.6784, 0.082, 0.789], ["La", 0.9444, 0.8933, 0.6097], ["O", 0.7777, 0.0713, 0.5878], ["O", 0.4202, 0.5453, 0.7794], ["O", 0.828, 0.6674, 0.6852], ["O", 0.1139, 0.4299, 0.8774], ["O", 0.2453, 0.282, 0.4867], ["La", 0.3657, 0.5697, 0.5198], ["La", 0.4881, 0.5077, 0.9229], ["Al", 0.0931, 0.3952, 0.6633], ["O", 0.662, 0.5616, 0.7313], ["O", 0.7784, 0.4042, 0.8716], ["O", 0.0029, 0.0492, 0.6525], ["La", 0.9868, 0.9464, 0.9193], ["La", 0.2607, 0.862, 0.6982], ["La", 0.7447, 0.0023, 0.5078], ["O", 0.5347, 0.2652, 0.5546], ["La", 0.8466, 0.2045, 0.6472], ["La", 0.5012, 0.1845, 0.8636], ["O", 0.7881, 0.9564, 0.9531], ["La", 0.6579, 0.8425, 0.8964], ["O", 0.8615, 0.5073, 0.542], ["O", 0.2346, 0.9863, 0.5008], ["O", 0.2271, 0.6679, 0.7368], ["Al", 0.9839, 0.6706, 0.69], ["O", 0.4096, 0.0579, 0.8132], ["O", 0.1964, 0.1766, 0.7644], ["La", 0.0904, 0.3367, 0.5435], ["O", 0.3937, 0.2957, 0.7917], ["O", 0.7876, 0.1246, 0.7117], ["La", 0.7854, 0.2486, 0.9257], ["O", 0.9038, 0.4038, 0.4489], ["O", 0.6529, 0.1386, 0.9839], ["O", 0.5824, 0.025, 0.5597], ["O", 0.2474, 0.4228, 0.6553], ["O", 0.1432, 0.429, 0.7655], ["O", 0.972, 0.6856, 0.5958], ["O", 0.0618, 0.1216, 0.5551], ["Al", 0.3876, 0.9227, 0.9373], ["O", 0.7426, 0.893, 0.6439], ["O", 0.4841, 0.4462, 0.4719], ["O", 0.0795, 0.5927, 0.4495], ["Al", 0.3851, 0.8734, 0.6055], ["Al", 0.6623, 0.1656, 0.7426], ["O", 0.7553, 0.4662, 0.952], ["La", 0.1411, 0.2599, 0.9119], ["O", 0.5092, 0.4034, 0.686], ["Al", 0.6726, 0.9224, 0.5937], ["O", 0.066, 0.2861, 0.7004], ["O", 0.0791, 0.8188, 0.876], ["O", 0.2388, 0.9466, 0.9536], ["Al", 0.0853, 0.0103, 0.5191], ["O", 0.0462, 0.8112, 0.68], ["Al", 0.1159, 0.5883, 0.7638], ["O", 0.1336, 0.6221, 0.9874], ["O", 0.6281, 0.6182, 0.4443], ["O", 0.1181, 0.1301, 0.436], ["O", 0.2809, 0.4559, 0.9518], ["O", 0.9663, 0.1564, 0.8917], ["O", 0.266, 0.2223, 0.8562], ["O", 0.5803, 0.168, 0.6348], ["Al", 0.3012, 0.1685, 0.8043], ["O", 0.652, 0.3234, 0.7521], ["O", 0.9759, 0.6457, 0.7448], ["La", 0.3463, 0.3372, 0.7228], ["Al", 0.4822, 0.0935, 0.6692], ["La", 0.6183, 0.7484, 0.6775], ["Al", 0.4115, 0.7629, 0.8513], ["La", 0.1819, 0.1428, 0.6246], ["O", 0.7405, 0.3124, 0.5872], ["O", 0.6081, 0.6296, 0.9874], ["O", 0.6917, 0.1322, 0.8784], ["O", 0.5684, 0.7829, 0.8352], ["O", 0.7516, 0.2263, 0.4814], ["O", 0.3497, 0.7873, 0.8025], ["La", 0.5367, 0.9212, 0.7791], ["La", 0.8579, 0.0975, 0.8248], ["O", 0.4459, 0.7769, 0.7263], ["O", 0.5333, 0.0952, 0.721], ["O", 0.2742, 0.2692, 0.5757], ["O", 0.9598, 0.266, 0.7905], ["O", 0.335, 0.7783, 0.5579], ["La", 0.1929, 0.6137, 0.6124], ["La", 0.8352, 0.5159, 0.6201], ["O", 0.9703, 0.3015, 0.9644], ["O", 0.1144, 0.1294, 0.9853], ["O", 0.5414, 0.8071, 0.6002], ["O", 0.9861, 0.7679, 0.9574], ["Al", 0.3684, 0.6844, 0.7623], ["Al", 0.5426, 0.6465, 0.5879], ["La", 0.121, 0.6383, 0.9038], ["O", 0.0793, 0.8591, 0.5402], ["O", 0.4035, 0.5632, 0.5941], ["Al", 0.0778, 0.2785, 0.7547], ["O", 0.3553, 0.6293, 0.8768], ["O", 0.3516, 0.1881, 0.6679], ["O", 0.52, 0.2872, 0.9412], ["Al", 0.7823, 0.5396, 0.9023], ["O", 0.971, 0.002, 0.479], ["O", 0.5745, 0.5878, 0.539], ["Al", 0.235, 0.841, 0.5233], ["La", 0.6818, 0.4057, 0.5248], ["La", 0.4395, 0.3596, 0.6193], ["O", 0.8051, 0.591, 0.7968], ["O", 0.1749, 0.5255, 0.547], ["Al", 0.7945, 0.6478, 0.7433], ["O", 0.4216, 0.879, 0.8881], ["O", 0.5453, 0.0274, 0.4709], ["O", 0.6409, 0.5961, 0.6263], ["O", 0.4617, 0.0633, 0.9416], ["O", 0.0382, 0.543, 0.6655], ["Al", 0.655, 0.4186, 0.7067], ["O", 0.8379, 0.9031, 0.867], ["O", 0.2534, 0.734, 0.4823], ["La", 0.949, 0.4466, 0.8285], ["O", 0.9162, 0.6057, 0.8854], ["O", 0.493, 0.406, 0.862], ["O", 0.7812, 0.8503, 0.5578], ["O", 0.6538, 0.6292, 0.8981]]}, "definitions": "The barrier for holes is the channel's valence edge less the insulator's, and that for electrons is the insulator's conduction edge less the channel's. By our own rule, the glass's valence edge passes over one filled level for every 20 anions, which in oxides usually puts it 0.2 to 0.7 eV under the highest, and with nitrogen can put it further. Its conduction edge passes over up to as many empty levels that are spread over fewer than ten atoms.", "run_times": ["r²SCAN and HSE06 on the channel's crystal in our DFT code (8 atoms): 40 s on 16 vCPUs (AMD EPYC).", "melt, quench and vibrations of the glass with PET-MAD, 6 runs (100 atoms): 806 to 864 s each on 4 vCPUs (Intel Xeon).", "r²SCAN relaxation of the glass in our DFT code, 6 runs (100 atoms): 93 to 363 s each on 16 vCPUs (AMD EPYC, Intel Xeon).", "levels of the glass in our DFT code, once with HSE06 and twice with dielectric-dependent PBE0, 6 runs (100 atoms): 216 to 385 s each on 16 vCPUs (AMD EPYC).", "melt and quench of the insulator on the channel with PET-MAD, 10 runs (224 atoms): 585 to 1,406 s each on 16 vCPUs (AMD EPYC, Intel Xeon).", "r²SCAN relaxation of the stack in our DFT code, 10 runs (224 atoms): 235 to 624 s each on 16 vCPUs (AMD EPYC, Intel Xeon)."]}